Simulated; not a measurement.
{"material": "amorphous SiO₂/largely crystalline HfO₂ with an oxide layer of 50% Sm and 50% V", "family": "dipole layers between amorphous silica and largely crystalline hafnia", "design": {"dopant": "Sm", "codopant": "V", "share": 50}, "added_cations_1e14_per_cm2": {"Sm": 3.63, "V": 3.63}, "method": "Learned potentials made this structure. NEP89 quenched the two films, and PET-MAD relaxed them, and then, with every mass set to 25 u, melted the middle of the stack at 5000 K, held it at 3200 K for 4.5 ps, cooled it to 1400 K in 9 ps and then to 100 K, and relaxed it. r²SCAN in our DFT code at 500 eV (PAW, Γ point, dipole correction) then relaxed it for up to 12 steps, towards 0.12 eV/Å. Atoms tagged 0 stayed where the potentials put them, and those tagged 2 moved as one body. The undoped stacks' and crystalline oxides' values were calculated beforehand in our DFT code, with the same PAW files. A threshold shift is the vacuum step of a blank, which is the same stack with a layer of HfO₂, less this stack's. The learned potential is poor for open 4f shells, so it melted Y in place of Sm, and only the DFT relaxation tells the two apart. There Sm is trivalent, with its 4f electrons held in the core, so their levels are left out of the gap.", "check_against_measurements": "This method missed its check: for six elements, differences between mean shifts were 0.32 V off, where 0.25 was allowed and predicting no change gives 0.44. That supports a large change's direction, and not its size. The other quantities are unchecked. No measured shift was compared for Sm. No measured shift was compared for V.", "limits": "There is no silicon channel, gate metal or fixed charge, and the layer was put at the interface by hand. The potentials have no explicit long-range electrostatics. PET-MAD's energies favour large dipoles more than r²SCAN's do, so it probably exaggerates differences between layers. The slab's free faces can set its gap. The melt's height is fixed by an assumed volume for each oxide, which the added thickness mostly repeats.", "note": "This is one small glass. Its step scatters from glass to glass by 0.6 to 1.2 V, depending on the layer, so only the mean of many is a prediction. A state's shares are as our DFT code divides it among the atoms, and another division would give other shares.", "caution": "Some of these results are doubtful; see the notes after them.", "zero_of_the_shifts": "The blank only adds HfO₂ to HfO₂, which should shift nothing, yet its vacuum step lies 0.26 ± 0.05 V from that of the stack with no layer, for an unknown cause. So the zero of these shifts is unsure by about that much, and those from the blank were mostly more negative than the measured ones. This layer's mean shift is negative from the blank and positive from the stack with no layer, so the calculation doesn't show which way it moves a threshold.", "threshold_shift_of_all_cells_V": {"mean": -0.241, "standard_error": 0.066, "cells": 127, "mean_from_the_stack_with_no_layer": 0.026}, "r2SCAN": {"vacuum_step_hafnia_less_silica_eV": -1.629, "slab_gap_eV": 2.732, "highest_filled_state_shares": {"O": 0.95, "Si": 0.0, "Hf": 0.04, "Sm": 0.0, "V": 0.0}, "lowest_empty_state_shares": {"O": 0.26, "Si": 0.0, "Hf": 0.02, "Sm": 0.01, "V": 0.71}, "threshold_shift_V": 0.631, "largest_force_left_eV_per_angstrom": 0.075, "dopants": {"Sm": {"effective_coordination_number": 5.68, "oxygen_bond_angstrom": 2.35, "share_of_its_oxygens_on_Si": 0.27, "share_of_its_oxygens_on_Hf": 0.5}, "V": {"effective_coordination_number": 3.9, "oxygen_bond_angstrom": 1.714, "share_of_its_oxygens_on_Si": 0.06, "share_of_its_oxygens_on_Hf": 0.56}}, "Si_O_Si_bridges": 43, "oxygens_on_one_Si": 10, "O_O_bonds": 0}, "structure_from_the_learned_potentials": {"cell_angstrom": [10.5, 10.5, 30.0], "elements": "O O Si Si Si Si O Si O O O Si O O O O O O O O Si Si Si Si O O O O O O O Si O O O O O O Si O Si O O O Si Si Si Si O O Si Si Si O O O Si O O O O O O Si Si Si O O O O O O Hf O O O Hf O Hf O O Hf Hf O Hf O O O O Hf O Hf Hf O O O O O O O O O O O O O O O O Hf O O Hf Hf O Hf O O O O Hf Hf Hf O Hf Hf Hf Hf O O O O O O Hf O O O O Hf Hf O O Hf O Sm Sm V Sm V V O O O O O O Sm O O O O O O O O O V", "tags": "010000111110011101010010010000100010011011011011111011111011000100110000112111222221222122211122112221212111111212222112121212211211222112112121111111111111111111111111", "positions_angstrom": [[1.488, 1.186, 7.118], [4.093, 1.57, 10.176], [5.208, 3.607, 6.463], [2.001, 6.512, 8.683], [0.108, 1.765, 7.813], [2.524, 10.424, 6.893], [9.663, 3.041, 11.361], [0.549, 7.263, 17.623], [5.922, 1.715, 12.26], [3.734, 0.223, 12.906], [6.906, 5.214, 14.42], [10.142, 4.735, 8.113], [2.964, 9.984, 8.411], [10.193, 5.801, 11.162], [4.701, 9.644, 10.427], [9.103, 0.467, 10.452], [0.076, 7.246, 5.319], [7.643, 7.24, 13.021], [6.92, 10.474, 6.331], [5.617, 9.112, 12.874], [5.449, 0.636, 6.665], [6.545, 5.991, 6.604], [4.203, 5.194, 11.683], [3.738, 6.014, 6.328], [5.057, 3.62, 8.079], [6.145, 3.516, 10.237], [7.717, 6.801, 5.848], [5.443, 2.107, 5.986], [2.614, 6.814, 5.495], [1.752, 9.341, 5.961], [1.76, 7.166, 10.126], [5.653, 4.68, 9.142], [9.348, 0.839, 7.304], [1.266, 7.563, 7.687], [7.564, 9.091, 11.211], [9.539, 5.99, 7.292], [3.376, 6.123, 7.912], [3.309, 8.292, 11.906], [9.206, 4.533, 10.928], [9.103, 8.836, 6.434], [4.295, 9.514, 11.983], [0.422, 1.832, 9.378], [10.342, 3.314, 7.333], [0.768, 1.076, 11.909], [7.032, 5.753, 12.874], [9.23, 7.217, 6.248], [5.123, 2.504, 11.104], [7.232, 8.776, 12.755], [4.529, 5.459, 10.093], [9.038, 4.478, 9.307], [10.228, 1.592, 10.828], [4.172, 0.146, 9.29], [2.433, 7.364, 12.861], [7.916, 4.88, 11.862], [4.491, 10.234, 15.945], [0.873, 7.656, 12.474], [0.354, 7.267, 10.978], [7.96, 9.428, 8.528], [4.086, 3.575, 11.875], [9.856, 8.354, 10.265], [6.523, 4.466, 6.037], [3.907, 4.44, 5.9], [3.986, 0.092, 6.145], [8.64, 9.464, 10.062], [1.427, 7.761, 6.071], [8.323, 10.082, 7.102], [5.493, 5.866, 12.416], [2.888, 5.858, 12.375], [5.176, 6.732, 6.137], [1.083, 5.178, 8.723], [6.45, 5.825, 8.255], [5.37, 0.556, 8.284], [7.576, 1.418, 20.636], [3.926, 5.577, 19.022], [7.548, 4.154, 22.859], [9.433, 5.437, 20.96], [5.746, 9.457, 19.114], [1.746, 1.882, 16.799], [7.549, 7.935, 24.238], [0.554, 6.688, 22.656], [4.049, 4.16, 22.868], [5.8, 5.27, 23.142], [4.047, 7.938, 24.243], [2.415, 4.34, 16.932], [5.799, 0.026, 23.15], [0.549, 4.159, 22.868], [9.299, 1.389, 24.63], [5.144, 7.275, 15.785], [2.298, 1.394, 24.638], [4.049, 2.69, 24.262], [5.799, 1.391, 24.628], [0.455, 7.043, 20.578], [7.592, 6.815, 20.595], [4.12, 0.372, 18.957], [2.299, 9.086, 24.675], [2.299, 3.838, 24.681], [5.942, 7.991, 20.445], [5.896, 2.686, 20.446], [9.295, 3.834, 24.68], [0.552, 9.413, 22.858], [4.041, 1.44, 22.675], [6.849, 8.789, 17.684], [2.297, 6.643, 24.621], [4.005, 5.009, 14.762], [7.547, 1.436, 22.673], [1.006, 0.114, 15.022], [9.006, 2.836, 20.421], [5.735, 5.542, 21.015], [7.632, 5.565, 19.023], [3.423, 8.339, 16.128], [9.178, 7.958, 20.602], [4.037, 6.689, 22.657], [3.712, 1.257, 17.1], [0.551, 7.936, 24.243], [5.801, 9.082, 24.67], [2.299, 0.032, 23.156], [7.549, 9.409, 22.852], [7.7, 9.657, 14.021], [2.005, 7.19, 16.93], [4.047, 9.413, 22.858], [2.297, 9.561, 19.402], [0.549, 2.689, 24.262], [4.043, 1.733, 20.551], [9.3, 6.639, 24.61], [0.474, 1.727, 20.482], [9.299, 5.27, 23.142], [2.298, 5.276, 23.147], [4.031, 6.898, 20.489], [5.838, 0.166, 20.974], [5.802, 3.836, 24.681], [0.515, 3.301, 19.02], [2.422, 0.289, 21.04], [5.797, 6.642, 24.608], [0.551, 1.441, 22.675], [7.549, 2.687, 24.258], [2.161, 5.537, 20.88], [9.324, 0.411, 21.05], [9.298, 9.079, 24.668], [1.622, 3.528, 14.351], [9.297, 4.367, 19.169], [9.3, 0.026, 23.151], [2.303, 2.835, 20.762], [7.547, 6.682, 22.654], [2.302, 4.255, 19.195], [0.326, 5.912, 18.657], [8.35, 9.188, 16.234], [1.998, 1.398, 13.528], [5.488, 5.634, 15.427], [5.719, 4.328, 19.0], [2.856, 3.807, 15.419], [7.234, 1.77, 17.338], [7.396, 1.014, 15.833], [8.114, 3.171, 17.82], [5.744, 4.867, 16.82], [2.735, 7.843, 14.374], [9.812, 7.642, 16.703], [9.725, 0.245, 16.992], [5.765, 0.641, 14.134], [5.623, 2.223, 17.296], [3.806, 2.279, 15.238], [2.341, 9.886, 17.212], [0.962, 0.573, 18.987], [3.75, 2.88, 18.755], [3.991, 8.366, 18.83], [0.721, 8.325, 18.879], [2.297, 8.07, 20.82], [7.244, 0.659, 18.719], [0.873, 0.411, 16.685]]}, "structure_after_r2SCAN": {"cell_angstrom": [10.5, 10.5, 30.0], "elements": "O O Si Si Si Si O Si O O O Si O O O O O O O O Si Si Si Si O O O O O O O Si O O O O O O Si O Si O O O Si Si Si Si O O Si Si Si O O O Si O O O O O O Si Si Si O O O O O O Hf O O O Hf O Hf O O Hf Hf O Hf O O O O Hf O Hf Hf O O O O O O O O O O O O O O O O Hf O O Hf Hf O Hf O O O O Hf Hf Hf O Hf Hf Hf Hf O O O O O O Hf O O O O Hf Hf O O Hf O Sm Sm V Sm V V O O O O O O Sm O O O O O O O O O V", "tags": "010000111110011101010010010000100010011011011011111011111011000100110000112111222221222122211122112221212111111212222112121212211211222112112121111111111111111111111111", "positions_angstrom": [[1.488, 1.186, 7.118], [4.07, 1.562, 10.15], [5.208, 3.607, 6.463], [2.001, 6.512, 8.683], [0.108, 1.765, 7.813], [2.524, 10.424, 6.893], [9.659, 2.973, 11.353], [0.833, 6.737, 17.431], [5.972, 1.624, 12.136], [3.753, 0.079, 12.896], [7.06, 4.884, 14.232], [10.142, 4.735, 8.113], [2.964, 9.984, 8.411], [10.234, 5.729, 11.171], [4.699, 9.619, 10.404], [9.042, 0.376, 10.514], [0.076, 7.246, 5.319], [7.675, 7.114, 13.036], [6.92, 10.474, 6.331], [5.659, 8.974, 12.81], [5.449, 0.636, 6.665], [6.545, 5.991, 6.604], [4.231, 5.136, 11.677], [3.738, 6.014, 6.328], [5.057, 3.62, 8.079], [6.16, 3.491, 10.195], [7.717, 6.801, 5.848], [5.443, 2.107, 5.986], [2.614, 6.814, 5.495], [1.752, 9.341, 5.961], [1.769, 7.145, 10.132], [5.653, 4.68, 9.142], [9.348, 0.839, 7.304], [1.266, 7.563, 7.687], [7.51, 8.844, 11.055], [9.539, 5.99, 7.292], [3.376, 6.123, 7.912], [3.335, 8.178, 11.863], [9.246, 4.467, 10.89], [9.103, 8.836, 6.434], [4.32, 9.4, 11.951], [0.374, 1.746, 9.393], [10.342, 3.314, 7.333], [0.676, 0.928, 11.961], [7.068, 5.638, 12.786], [9.23, 7.217, 6.248], [5.143, 2.466, 11.049], [7.256, 8.622, 12.618], [4.557, 5.465, 10.103], [9.05, 4.443, 9.286], [10.191, 1.498, 10.85], [4.172, 0.146, 9.29], [2.469, 7.249, 12.832], [7.894, 4.849, 11.687], [4.682, 9.826, 15.833], [0.901, 7.585, 12.489], [0.37, 7.209, 10.986], [7.96, 9.428, 8.528], [4.162, 3.532, 11.853], [9.882, 8.302, 10.271], [6.523, 4.466, 6.037], [3.907, 4.44, 5.9], [3.986, 0.092, 6.145], [8.64, 9.382, 10.037], [1.427, 7.761, 6.071], [8.323, 10.082, 7.102], [5.502, 5.825, 12.448], [2.884, 5.749, 12.339], [5.176, 6.732, 6.137], [1.083, 5.178, 8.723], [6.45, 5.825, 8.255], [5.37, 0.556, 8.284], [7.854, 0.857, 20.426], [4.203, 5.028, 18.821], [7.858, 3.568, 22.637], [9.738, 4.883, 20.751], [6.052, 8.949, 18.776], [1.81, 1.288, 16.354], [7.858, 7.349, 24.016], [0.863, 6.102, 22.434], [4.358, 3.574, 22.646], [6.109, 4.684, 22.92], [4.356, 7.352, 24.021], [2.586, 3.809, 16.802], [6.108, -0.56, 22.928], [0.858, 3.573, 22.646], [9.608, 0.803, 24.408], [5.375, 6.831, 15.652], [2.607, 0.808, 24.416], [4.358, 2.104, 24.04], [6.108, 0.805, 24.406], [0.772, 6.495, 20.377], [7.906, 6.299, 20.384], [4.393, -0.168, 18.74], [2.608, 8.5, 24.452], [2.608, 3.252, 24.459], [6.255, 7.438, 20.075], [6.154, 2.109, 20.278], [9.604, 3.248, 24.458], [0.861, 8.827, 22.636], [4.35, 0.855, 22.453], [7.134, 8.394, 17.3], [2.606, 6.058, 24.399], [4.082, 4.673, 14.568], [7.856, 0.85, 22.451], [0.649, -0.709, 15.166], [9.284, 2.298, 20.229], [6.057, 5.016, 20.792], [7.979, 5.103, 18.79], [3.688, 7.91, 16.089], [9.506, 7.413, 20.435], [4.346, 6.103, 22.435], [3.842, 0.788, 16.941], [0.86, 7.35, 24.02], [6.11, 8.496, 24.448], [2.608, -0.554, 22.933], [7.858, 8.823, 22.629], [7.876, 9.566, 13.743], [2.293, 6.648, 16.765], [4.356, 8.827, 22.636], [2.62, 9.004, 19.186], [0.858, 2.103, 24.04], [4.324, 1.155, 20.352], [9.609, 6.053, 24.388], [0.724, 1.21, 20.299], [9.608, 4.684, 22.92], [2.608, 4.69, 22.924], [4.379, 6.343, 20.257], [6.145, -0.425, 20.755], [6.111, 3.25, 24.458], [0.791, 2.758, 18.828], [2.734, -0.301, 20.83], [6.106, 6.056, 24.386], [0.86, 0.855, 22.453], [7.858, 2.101, 24.036], [2.446, 4.964, 20.689], [9.63, -0.134, 20.816], [9.607, 8.493, 24.446], [1.743, 3.106, 14.246], [9.589, 3.845, 18.977], [9.61, -0.56, 22.929], [2.585, 2.27, 20.577], [7.856, 6.096, 22.432], [2.574, 3.71, 19.022], [0.612, 5.386, 18.464], [8.761, 8.8, 15.833], [1.816, 0.824, 13.747], [5.616, 5.21, 15.221], [6.068, 3.757, 18.744], [3.024, 3.415, 15.244], [7.524, 1.259, 17.154], [7.825, 0.701, 15.612], [8.282, 2.71, 17.707], [5.877, 4.313, 16.534], [2.862, 7.676, 14.329], [10.111, 7.132, 16.508], [9.77, -0.066, 17.207], [5.91, 0.561, 14.065], [5.883, 1.619, 17.033], [3.996, 1.921, 15.155], [2.523, 9.41, 17.047], [1.312, 0.09, 18.773], [3.98, 2.304, 18.533], [4.275, 7.842, 18.465], [1.002, 7.809, 18.69], [2.654, 7.492, 20.572], [7.454, 0.147, 18.538], [0.894, -0.113, 16.762]]}, "notes_on_the_results": {"known_limit": "Where our DFT code holds a lanthanide's 4f shell in the core, it uses pslibrary's PAW files with an added f projector. That projector was set by agreement with VASP, so a repeat in VASP isn't wholly independent. "}, "run_times": ["melt and quench of 2 cells with the learned potential PET-MAD, 64 runs (168 atoms): 2,203 to 5,305 s each on 4 vCPUs (AMD EPYC, Intel Xeon).", "r²SCAN relaxation in our DFT code, 128 runs (168 atoms): 153 to 782 s each on 16 vCPUs (AMD EPYC, Intel Xeon).", "HSE06 single point in our DFT code, 4 runs (168 atoms): 536 to 917 s each on 16 vCPUs (AMD EPYC)."]}